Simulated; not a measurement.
{"formula": "TlHg3Sb2Br3", "space_group": "Pbcm", "property": "refractive index and optical absorption", "method": {"name": "r²SCAN+rVV10 by independent particles, moved to HSE06's gap, without excitons, local fields, phonons or spin–orbit coupling", "program": "dft", "known_error": "In our tests on 54 crystals with direct gaps over 1.2 eV, it missed the refractive index measured below the gap by 3% on average, while Abbe numbers were about a quarter too high, and absorption near the edge was often only half the measured."}, "notes": ["The onsets share the error of HSE06's gap. In our tests on 150 semiconductors to which it gave 1 to 4 eV, HSE06 missed the measured gap by 0.3 eV on average, and was up to about 1 eV too narrow in ionic ones.", "In our tests on five halides of Tl or Pb, HSE06's gap with the coupling was 0.4 to 1.0 eV narrower than the measured one.", "Coordinates of k are in the reciprocal axes of the conventional cell.", "The remaining notes are on the crystal's structure and ground state.", "Without spin–orbit coupling, the gap in r²SCAN+rVV10 of a halide of Tl or Pb is typically about 10% too narrow."], "caution": "Some of these results are doubtful; see the notes after them.", "structure": {"cell": {"a": 6.626, "b": 13.177, "c": 13.145}, "sites": [["Tl", "4d", 0.0088, 0.2465, 0.25], ["Hg", "4a", 0, 0, 0], ["Hg", "4c", 0.4625, 0.25, 0], ["Hg", "4d", 0.4612, 0.4866, 0.25], ["Sb", "8e", 0.3704, 0.0597, 0.5563], ["Br", "4c", 0.8987, 0.25, 0], ["Br", "4d", 0.1023, 0.9954, 0.25], ["Br", "4d", 0.4625, 0.7057, 0.25]], "relaxed_in": "r²SCAN+rVV10", "starting_structure": "a measured one from the Crystallography Open Database"}, "values": {"refractive_index_at_long_wavelengths": 2.79, "electronic_permittivity": 7.79, "refractive_index_at_589_nm": 3.36, "refractive_index_at_589_nm_by_polarisation": {"along a": 3.38, "along b": 3.41, "along c": 3.31}, "birefringence_at_long_wavelengths": 0.06, "birefringence_at_589_nm": 0.1, "abbe_number": null, "onset_of_direct_absorption_at_1_per_μm_eV": 1.86, "onset_above_band_gap_eV": 0.31, "onset_of_direct_absorption_at_10_per_μm_eV": 2.39, "direct_absorption_at_589_nm_per_μm": 1.5, "efficiency_of_an_ideal_solar_cell_0.5_μm_thick_by_direct_absorption_percent": 21.1}, "ground_state": {"method": "r²SCAN+rVV10", "program": "dft", "energy_above_hull_meV_per_atom": 0, "magnetic_order": "none"}, "notes_on_the_results": {"notes": ["Every transition is moved up by 0.41 eV, which makes the least direct gap 1.68 eV, as in HSE06. The band gap in HSE06 is 1.55 eV, and without phonons nothing is absorbed between the two.", "The transition across r²SCAN+rVV10's least direct gap, at a point near k = (0.2, 0, 0), is weak: its Kane energy 2|p|²/m is 0.81 eV, as a mean over polarisations (0.00 along a, 0.00 along b and 2.4 along c). The first transition at that point whose mean Kane energy is 1 eV or more lies 0.72 eV higher.", "Some polarisation reaches 1 per μm at 1.70 eV, and at 2.20 eV all of them do, a spread of 0.50 eV. By axis, it is first reached at 2.20 eV along a, 2.15 eV along b and 1.70 eV along c.", "Up to 9 eV, the mean ε₂, smoothed by 0.1 eV, has a peak of 11 at 3.3 eV.", "Light of 589 nm lies above the direct gap, so the index there is the real part of a complex one, which we haven't tested and which can change fast with the wavelength. The mean index rises by 0.4923 from 656 to 486 nm, for an Abbe number of 4.8, which doesn't count, since the crystal absorbs at or near those wavelengths.", "Sunlight (AM1.5G) offers 27.3 mA/cm² above the band gap of 1.55 eV, of which a film 500 nm thick on a mirror, with no reflection at its front, absorbs 18.5 by direct transitions. With only the radiative loss of a perfect absorber with that gap, a film's efficiency would be 21.1%.", "Local fields, which are strong in a molecule or a molecular ion, would lower the index most along its bonds, and can halve the birefringence. If p, d or f levels of Tl, Hg and Sb form a band edge, spin–orbit coupling mixes them, which can brighten a weak or forbidden transition, though not one that parity forbids, and can shrink the spread between polarisations."]}, "run_times": {"this_property": ["HSE06 single point with band energies (36 atoms, 4 k-points, bands at 6 k-points): 61 s on 32 vCPUs (AMD EPYC).", "r²SCAN+rVV10 single point with independent-particle optics (36 atoms, 24 k-points, 12-point k-mesh for the optics, 446 bands, k·p interpolation between the k-points): 2.0 min on 16 vCPUs (AMD EPYC).", "r²SCAN+rVV10 single point with independent-particle optics (36 atoms, 24 k-points, 1 k-point for the optics, 58 empty bands): 63 s on 16 vCPUs (AMD EPYC).", "Together these used 81 vCPU-minutes."]}}